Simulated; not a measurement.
{"formula": "Tl2B4O7", "space_group": "P-1", "property": "effective masses", "method": {"name": "r²SCAN without spin–orbit coupling or phonons, as the bare bands' conductivity masses, averaged over each edge's carriers at 300 K", "program": "The DFT code and BoltzTraP2 26.3.1"}, "notes": ["A carrier's mass is the harmonic mean over directions.", "The distance to the next band is the least at one k-point, among the states within 0.1 eV of the edge.", "Spin–orbit coupling on its heavy atoms can change the masses markedly.", "Coordinates of k are in the reciprocal axes of the conventional cell.", "The remaining notes are on the crystal's structure and ground state.", "The gap in r²SCAN is typically 20 to 30% too narrow, by our tests.", "With spin–orbit coupling a gap in r²SCAN is usually too narrow, so it needn't be nearer the real one than the gap without."], "caution": "Some of these results are doubtful; see the notes after them.", "structure": {"cell": {"a": 6.763, "b": 13.257, "c": 13.408, "alpha": 119.16, "beta": 91.88, "gamma": 91.36}, "sites": [["Tl", "2i", 0.0246, 0.103, 0.4476], ["Tl", "2i", 0.1176, 0.041, 0.9112], ["Tl", "2i", 0.219, 0.4793, 0.0594], ["Tl", "2i", 0.3066, 0.5578, 0.4332], ["Tl", "2i", 0.398, 0.8325, 0.3872], ["Tl", "2i", 0.4489, 0.2311, 0.1339], ["B", "2i", 0.0428, 0.71, 0.7851], ["B", "2i", 0.0853, 0.3134, 0.3989], ["B", "2i", 0.0866, 0.3324, 0.7334], ["B", "2i", 0.0959, 0.7587, 0.1674], ["B", "2i", 0.1665, 0.4187, 0.6109], ["B", "2i", 0.1704, 0.7079, 0.9647], ["B", "2i", 0.2131, 0.1571, 0.7301], ["B", "2i", 0.2476, 0.7919, 0.6849], ["B", "2i", 0.2624, 0.5237, 0.8111], ["B", "2i", 0.3573, 0.867, 0.1295], ["B", "2i", 0.4002, 0.1818, 0.3563], ["B", "2i", 0.404, 0.9877, 0.7176], ["O", "2i", 0.0171, 0.6938, 0.8773], ["O", "2i", 0.05, 0.346, 0.6312], ["O", "2i", 0.0708, 0.1583, 0.8004], ["O", "2i", 0.0836, 0.678, 0.0448], ["O", "2i", 0.0926, 0.3424, 0.3066], ["O", "2i", 0.0941, 0.7004, 0.2348], ["O", "2i", 0.1151, 0.718, 0.5876], ["O", "2i", 0.1688, 0.4436, 0.8302], ["O", "2i", 0.1672, 0.4137, 0.5069], ["O", "2i", 0.1964, 0.7806, 0.7859], ["O", "2i", 0.2085, 0.2131, 0.373], ["O", "2i", 0.236, 0.2439, 0.7036], ["O", "2i", 0.2365, 0.9135, 0.7131], ["O", "2i", 0.2697, 0.8238, 0.0215], ["O", "2i", 0.2831, 0.8305, 0.2007], ["O", "2i", 0.2858, 0.5042, 0.7003], ["O", "2i", 0.3325, 0.6267, 0.9008], ["O", "2i", 0.3386, 0.068, 0.6785], ["O", "2i", 0.4395, 0.0799, 0.354], ["O", "2i", 0.4546, 0.7534, 0.6584], ["O", "2i", 0.4847, 0.0554, 0.8388]], "relaxed_in": "r²SCAN", "starting_structure": "a measured one from the Crystallography Open Database"}, "values": {"electron_mass_mₑ": 4.3, "electron_masses_by_direction_mₑ": {"at 20° from [1−10]": 2.3, "at 25° from [110]": 6.0, "at 16° from c": 12}, "electron_density_of_states_mass_mₑ": 6.1, "effective_density_of_conduction_states_at_300_K_per_cm3": 3.8e+20, "conduction_bottom_at": "near k = (−0.22, 0.11, 0.33)", "distance_to_the_next_conduction_band_eV": 0.01, "hole_mass_mₑ": 3.0, "hole_masses_by_direction_mₑ": {"at 20° from a": 2.0, "at 16° from the normal to the ab plane": 2.5, "at 12° from b": 8.5}, "hole_density_of_states_mass_mₑ": 2.8, "effective_density_of_valence_states_at_300_K_per_cm3": 1.2e+20, "valence_top_at": "zone-boundary point k = (0, 0.5, 0)", "distance_to_the_next_valence_band_eV": 0.04}, "ground_state": {"method": "r²SCAN", "program": "dft", "energy_above_hull_meV_per_atom": 0, "magnetic_order": "none"}, "notes_on_the_results": {"notes": ["The remaining notes are on the crystal's structure and ground state.", "The ground state's band edges weren't searched for again with spin–orbit coupling, so its gap with that may be too wide."], "on_the_method": {"known_error": "We have no test on bands as narrow as its electrons', whose masses depend strongly on the functional, and whose real carriers often hop as small polarons."}}, "run_times": {"this_property": ["r²SCAN single point with band energies, 7 runs (78 atoms, 12 k-points): from 19 s (bands at 1 k-point) to 5.9 min (bands at 320 k-points) on 16 vCPUs, summing to 19 min.", "BoltzTraP2, band interpolation and Boltzmann transport (78 atoms, 10 bands, 636 irreducible k-points): 20 s on 4 vCPUs (AMD EPYC).", "Together these used 5.1 vCPU-hours."]}}